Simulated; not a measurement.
{"formula": "KCu4(PO4)3", "space_group": "P-1", "property": "magnetic ground state among collinear orders", "method": {"name": "r²SCAN", "program": "dft", "known_error": "On insulators without a U in our tests, it told rightly whether a magnet has a net moment or is an antiferromagnet in 124 of 135, missed measured ordered moments by 0.4 μB on average, and gave an order to 9 of 22 that really have none. Its competing phases and elements may have used any of our builds. Put on one zero, their energies agreed within 0.13 meV per atom in nine of ten, but about one magnetic run in fifty ended in another state."}, "notes": ["The moments are spins alone, and a site's is that within a sphere whose radius is about 0.4 of its atom's shortest bond.", "A label such as Cu1 counts that element's sites, in the structure's order."], "caution": "Some of these results are doubtful; see the notes after them.", "structure": {"cell": {"a": 7.453, "b": 7.839, "c": 9.466, "alpha": 108.17, "beta": 113.16, "gamma": 92.29}, "sites": [["K", "2i", 0.1936, 0.3651, 0.175], ["Cu", "2i", 0.1943, 0.8797, 0.2153], ["Cu", "2i", 0.2377, 0.9683, 0.5801], ["Cu", "2i", 0.2357, 0.6009, 0.6017], ["Cu", "2i", 0.4748, 0.7086, 0.0503], ["P", "2i", 0.1173, 0.3534, 0.7512], ["P", "2i", 0.2012, 0.9504, 0.8881], ["P", "2i", 0.4742, 0.2476, 0.55], ["O", "2i", 0.008, 0.6505, 0.1553], ["O", "2i", 0.0155, 0.0349, 0.1546], ["O", "2i", 0.0492, 0.4825, 0.6524], ["O", "2i", 0.0959, 0.1603, 0.6333], ["O", "2i", 0.2248, 0.8499, 0.7272], ["O", "2i", 0.25, 0.825, 0.9929], ["O", "2i", 0.3188, 0.0681, 0.4483], ["O", "2i", 0.3374, 0.4381, 0.8751], ["O", "2i", 0.3415, 0.1348, 0.9815], ["O", "2i", 0.3743, 0.7583, 0.5271], ["O", "2i", 0.3786, 0.4124, 0.5465], ["O", "2i", 0.4141, 0.749, 0.2712]], "relaxed_in": "r²SCAN", "starting_structure": "a measured one from the Crystallography Open Database"}, "values": {"magnetic_order": "ferrimagnetic", "kind_of_order_is_decided_in_this_method": true, "net_moment_μB_per_formula_unit": 0.0, "site_moments_μB": {"Cu1": 0.7, "Cu2": -0.7, "Cu3": 0.71, "Cu4": -0.69, "O1": 0.04, "O2": 0.04, "O3": 0.06, "O4": -0.05, "O6": -0.04, "O8": -0.08, "O9": -0.04, "O11": 0.03, "O12": 0.05}, "list_of_orders": [{"order": "spins opposed in all of the Cu2–Cu3 pairs at 2.93 Å, all of the Cu1–Cu4 pairs at 3.17 Å, all of the Cu4–Cu4 pairs at 3.19 Å, all of the Cu3–Cu3 pairs at 3.29 Å and all of the Cu2–Cu2 pairs at 3.37 Å", "energy_meV_per_magnetic_atom": -9.2}, {"order": "spins opposed in all of the Cu2–Cu3 pairs at 2.93 Å, all of the Cu1–Cu4 pairs at 3.17 Å, all of the Cu4–Cu4 pairs at 3.19 Å, none of the Cu3–Cu3 pairs at 3.29 Å and all of the Cu2–Cu2 pairs at 3.37 Å", "energy_meV_per_magnetic_atom": -8.7}, {"order": "the ground state's order (spins opposed in all of the Cu2–Cu3 pairs at 2.93 Å, all of the Cu1–Cu4 pairs at 3.17 Å, none of the Cu4–Cu4 pairs at 3.19 Å, none of the Cu3–Cu3 pairs at 3.29 Å and none of the Cu2–Cu2 pairs at 3.37 Å)", "energy_meV_per_magnetic_atom": -8.5}, {"order": "parallel spins", "energy_meV_per_magnetic_atom": 0}]}, "ground_state": {"method": "r²SCAN", "program": "dft", "energy_above_hull_meV_per_atom": 2}, "notes_on_the_results": {"notes": ["By their coarse meshes of k-points, the list's energies can be several meV off.", "Its opposed Cu moments are equal, as in an antiferromagnet, and it counts as ferrimagnetic only because no symmetry relates their sites. Spins are opposed in all of the Cu2–Cu3 pairs at 2.95 Å and in all of the Cu1–Cu4 pairs at 3.18 Å.", "No state is clearly lower than this one, of those found from 51 collinear starts. The list's distances and energies, per Cu, are from rougher runs with fewer k-points, on the structure relaxed from parallel spins. With the two compared states relaxed and with the full k-points, this state lies 9.1 meV per Cu below parallel spins. The list leaves out further states, from −8.5 up.", "Without a U, the gap in r²SCAN of a compound with moments on an open d shell can be several times too narrow."]}}